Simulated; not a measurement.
{"material": "amorphous SiO₂/largely crystalline HfO₂ with an oxide layer of 50% La and 50% Ta", "family": "dipole layers between amorphous silica and largely crystalline hafnia", "design": {"dopant": "La", "codopant": "Ta", "share": 50}, "added_cations_1e14_per_cm2": {"La": 3.63, "Ta": 3.63}, "method": "Learned potentials made this structure. NEP89 quenched the two films, and PET-MAD relaxed them, and then, with every mass set to 25 u, melted the middle of the stack at 5000 K, held it at 3200 K for 4.5 ps, cooled it to 1400 K in 9 ps and then to 100 K, and relaxed it. r²SCAN at 500 eV (PAW, Γ point, dipole correction) then relaxed it for up to 12 steps, towards 0.12 eV/Å. Atoms tagged 0 stayed where the potentials put them, and those tagged 2 moved as one body. The undoped stacks' and crystalline oxides' values were calculated beforehand in the DFT code, with the same PAW files. A threshold shift is the vacuum step of a blank, which is the same stack with a layer of HfO₂, less this stack's.", "check_against_measurements": "This method missed its check: for six elements, differences between mean shifts were 0.32 V off, where 0.25 was allowed and predicting no change gives 0.44. That supports a large change's direction, and not its size. The other quantities are unchecked.", "limits": "There is no silicon channel, gate metal or fixed charge, and the layer was put at the interface by hand. The potentials have no explicit long-range electrostatics. PET-MAD's energies favour large dipoles more than r²SCAN's do, so it probably exaggerates differences between layers. The slab's free faces can set its gap. The melt's height is fixed by an assumed volume for each oxide, which the added thickness mostly repeats.", "note": "This is one small glass. Its step scatters from glass to glass by 0.6 to 1.2 V, depending on the layer, so only the mean of many is a prediction. A state's shares are as the DFT code divides it among the atoms, and another division would give other shares.", "zero_of_the_shifts": "The blank only adds HfO₂ to HfO₂, which should shift nothing, yet its vacuum step lies 0.26 ± 0.05 V from that of the stack with no layer, for an unknown cause. So the zero of these shifts is unsure by about that much, and those from the blank were mostly more negative than the measured ones.", "threshold_shift_of_all_cells_V": {"mean": -0.384, "standard_error": 0.066, "cells": 128, "mean_from_the_stack_with_no_layer": -0.119}, "r2SCAN": {"vacuum_step_hafnia_less_silica_eV": -1.062, "slab_gap_eV": 3.365, "highest_filled_state_shares": {"O": 0.94, "Si": 0.04, "Hf": 0.0, "Ta": 0.01, "La": 0.01}, "lowest_empty_state_shares": {"O": 0.38, "Si": 0.01, "Hf": 0.11, "Ta": 0.49, "La": 0.02}, "threshold_shift_V": -0.526, "largest_force_left_eV_per_angstrom": 0.15, "dopants": {"La": {"effective_coordination_number": 4.53, "oxygen_bond_angstrom": 2.381, "share_of_its_oxygens_on_Si": 0.58, "share_of_its_oxygens_on_Hf": 0.26}, "Ta": {"effective_coordination_number": 4.8, "oxygen_bond_angstrom": 1.93, "share_of_its_oxygens_on_Si": 0.05, "share_of_its_oxygens_on_Hf": 0.76}}, "Si_O_Si_bridges": 40, "oxygens_on_one_Si": 16, "O_O_bonds": 0}, "structure_from_the_learned_potentials": {"cell_angstrom": [10.5, 10.5, 30.0], "elements": "O Si O O Si O O O O O O O Si Si O O Si Si O O Si O O O O O O Si Si O Si Si O Si Si Si O Si O O O Si Si O O O O O Si Si O O Si Si O O O O O O Si O O O O Si O O O O Si O O O O Hf O O Hf O O O O O O O Hf O O O O O O Hf O O O O Hf O O O Hf Hf O O Hf Hf O O O O O O O O Hf O Hf O Hf Hf O Hf O Hf O Hf O Hf Hf O Hf O O Hf O Hf Hf O O Hf O Hf O O O O O O O Ta O Ta Ta O La O La O O Ta O O La La O O", "tags": "111010100010011100000100100111111011000101011111000100100001010010110010122222112211112221212122112212111122211111121222122221212111212122211211111111111111111111111111", "positions_angstrom": [[5.6, 1.568, 10.41], [0.748, 8.593, 11.1], [10.08, 1.441, 11.455], [10.174, 3.996, 5.472], [7.409, 0.445, 13.55], [6.128, 1.006, 5.95], [7.694, 1.76, 12.613], [4.032, 7.667, 8.573], [0.287, 7.834, 7.788], [8.171, 8.088, 8.137], [5.862, 6.243, 16.472], [9.475, 1.37, 5.863], [5.433, 10.312, 6.844], [4.491, 2.21, 11.359], [9.936, 8.695, 10.129], [4.679, 6.946, 11.749], [9.619, 8.668, 8.537], [2.504, 10.096, 7.105], [2.319, 4.42, 5.85], [2.261, 8.677, 6.303], [0.765, 8.012, 6.243], [6.901, 6.927, 10.24], [1.303, 0.606, 6.732], [10.314, 9.224, 5.632], [2.519, 5.163, 10.723], [5.412, 8.695, 6.526], [7.575, 3.194, 5.774], [2.202, 9.386, 17.437], [3.033, 10.122, 11.884], [3.405, 2.897, 10.348], [5.765, 6.036, 11.05], [8.596, 0.954, 11.467], [10.243, 4.131, 10.031], [4.936, 7.294, 7.269], [5.958, 4.261, 13.357], [3.593, 4.445, 9.784], [6.409, 2.52, 8.076], [6.594, 1.3, 9.137], [6.242, 6.45, 7.716], [6.066, 0.402, 17.098], [8.523, 5.543, 8.696], [4.955, 6.588, 15.194], [10.264, 0.127, 6.516], [7.964, 0.977, 9.952], [3.161, 9.355, 13.303], [1.48, 10.042, 11.408], [6.662, 5.287, 12.23], [5.129, 4.931, 10.044], [9.132, 2.937, 6.18], [0.816, 5.0, 6.104], [6.099, 10.469, 8.327], [1.983, 7.81, 10.286], [6.217, 2.586, 6.451], [9.75, 4.507, 8.569], [0.986, 4.783, 13.266], [9.269, 3.171, 7.784], [0.504, 5.069, 7.702], [4.152, 6.164, 6.392], [0.719, 6.55, 5.54], [3.972, 9.428, 10.745], [3.755, 4.588, 6.623], [4.982, 3.274, 12.465], [2.544, 9.824, 8.698], [3.454, 4.271, 8.187], [0.528, 7.742, 12.413], [7.463, 6.754, 8.709], [7.907, 0.255, 15.095], [8.298, 10.001, 12.411], [3.888, 0.28, 6.703], [4.923, 3.544, 6.124], [3.194, 8.626, 9.563], [9.679, 10.195, 7.979], [9.335, 7.509, 20.822], [2.85, 2.32, 22.508], [0.125, 2.312, 22.703], [4.254, 7.561, 22.998], [2.883, 0.563, 24.459], [8.134, 0.564, 24.46], [7.739, 6.409, 17.166], [1.2, 5.554, 18.739], [0.118, 5.808, 22.707], [8.128, 4.062, 24.474], [9.402, 2.774, 18.488], [1.398, 0.806, 20.581], [3.498, 1.155, 12.116], [6.688, 5.739, 18.914], [9.501, 4.059, 22.999], [2.878, 4.06, 24.469], [0.444, 0.557, 24.518], [8.926, 6.09, 13.773], [2.842, 5.806, 22.511], [5.87, 3.276, 16.995], [8.092, 5.806, 22.513], [2.679, 5.718, 20.421], [8.101, 2.322, 22.513], [0.125, 9.306, 22.7], [3.929, 0.487, 20.761], [0.31, 9.373, 19.482], [1.592, 2.311, 24.091], [8.131, 7.559, 24.464], [4.132, 1.389, 15.339], [5.69, 7.566, 24.528], [5.303, 7.181, 19.259], [10.478, 0.916, 18.97], [9.26, 0.469, 20.712], [3.931, 4.063, 20.792], [4.254, 4.063, 22.998], [6.843, 2.314, 24.095], [5.371, 9.311, 22.707], [1.279, 2.616, 18.888], [8.838, 0.276, 17.686], [3.311, 9.415, 16.297], [6.597, 10.47, 19.957], [5.448, 8.028, 14.584], [7.917, 8.089, 15.888], [0.44, 7.56, 24.523], [4.4, 9.931, 14.732], [5.694, 0.563, 24.521], [9.506, 7.557, 22.996], [5.687, 4.062, 24.527], [8.137, 9.355, 20.398], [4.26, 0.564, 22.995], [2.879, 7.559, 24.466], [6.838, 5.812, 24.099], [5.376, 2.315, 22.706], [4.995, 0.029, 18.911], [5.368, 5.814, 22.712], [2.153, 9.461, 20.593], [2.849, 9.31, 22.51], [0.09, 7.464, 19.039], [8.011, 5.995, 20.452], [6.769, 7.626, 20.644], [1.591, 9.307, 24.091], [9.241, 4.292, 20.818], [8.101, 9.31, 22.511], [2.76, 2.377, 20.363], [0.437, 4.058, 24.525], [9.511, 0.559, 22.993], [6.841, 9.311, 24.093], [3.196, 9.344, 18.826], [8.627, 5.008, 16.226], [1.587, 5.806, 24.095], [4.063, 7.419, 20.852], [2.393, 5.882, 16.966], [5.863, 8.686, 18.082], [8.452, 8.304, 18.394], [1.268, 0.18, 17.509], [3.941, 1.806, 18.532], [0.722, 5.642, 15.954], [9.801, 3.105, 14.756], [6.853, 3.526, 14.402], [7.55, 9.651, 17.006], [3.357, 6.727, 15.444], [10.12, 4.9, 14.626], [4.242, 2.584, 16.783], [1.369, 4.085, 20.777], [0.999, 3.176, 11.505], [5.902, 10.436, 13.495], [7.658, 7.711, 13.33], [3.076, 4.023, 16.631], [1.446, 7.911, 17.474], [10.469, 4.081, 19.361], [9.265, 5.804, 18.76], [4.954, 5.358, 14.103], [8.019, 2.653, 16.215], [2.554, 6.533, 12.671], [3.681, 6.114, 18.62], [1.495, 7.447, 20.502]]}, "structure_after_r2SCAN": {"cell_angstrom": [10.5, 10.5, 30.0], "elements": "O Si O O Si O O O O O O O Si Si O O Si Si O O Si O O O O O O Si Si O Si Si O Si Si Si O Si O O O Si Si O O O O O Si Si O O Si Si O O O O O O Si O O O O Si O O O O Si O O O O Hf O O Hf O O O O O O O Hf O O O O O O Hf O O O O Hf O O O Hf Hf O O Hf Hf O O O O O O O O Hf O Hf O Hf Hf O Hf O Hf O Hf O Hf Hf O Hf O O Hf O Hf Hf O O Hf O Hf O O O O O O O Ta O Ta Ta O La O La O O Ta O O La La O O", "tags": "111010100010011100000100100111111011000101011111000100100001010010110010122222112211112221212122112212111122211111121222122221212111212122211211111111111111111111111111", "positions_angstrom": [[5.692, 1.521, 10.464], [0.757, 8.563, 11.111], [10.301, 1.212, 11.061], [10.174, 3.996, 5.472], [7.57, 0.22, 13.216], [6.128, 1.006, 5.95], [8.052, 1.592, 12.456], [4.032, 7.667, 8.573], [0.287, 7.834, 7.788], [8.171, 8.088, 8.137], [6.026, 6.23, 16.499], [9.475, 1.37, 5.863], [5.433, 10.312, 6.844], [4.558, 2.158, 11.382], [9.973, 8.701, 10.117], [4.758, 6.733, 11.833], [9.619, 8.668, 8.537], [2.504, 10.096, 7.105], [2.319, 4.42, 5.85], [2.261, 8.677, 6.303], [0.765, 8.012, 6.243], [6.934, 6.929, 10.25], [1.303, 0.606, 6.732], [10.314, 9.224, 5.632], [2.603, 5.12, 10.69], [5.412, 8.695, 6.526], [7.575, 3.194, 5.774], [2.398, 9.136, 17.152], [3.148, 10.034, 11.937], [3.527, 2.857, 10.316], [5.878, 5.933, 11.048], [8.797, 0.82, 11.2], [10.252, 4.131, 10.029], [4.936, 7.294, 7.269], [6.229, 4.106, 13.249], [3.69, 4.411, 9.766], [6.409, 2.52, 8.076], [6.594, 1.3, 9.137], [6.242, 6.45, 7.716], [6.224, 0.034, 16.594], [8.523, 5.543, 8.696], [5.28, 6.563, 15.091], [10.264, 0.127, 6.516], [8.037, 0.996, 9.776], [3.408, 9.248, 13.31], [1.564, 9.906, 11.574], [6.861, 5.069, 12.042], [5.218, 4.912, 9.968], [9.132, 2.937, 6.18], [0.816, 5.0, 6.104], [6.099, 10.469, 8.327], [1.981, 7.776, 10.303], [6.217, 2.586, 6.451], [9.75, 4.507, 8.569], [1.292, 4.533, 13.174], [9.269, 3.171, 7.784], [0.504, 5.069, 7.702], [4.152, 6.164, 6.392], [0.719, 6.55, 5.54], [4.01, 9.351, 10.73], [3.755, 4.588, 6.623], [5.036, 3.244, 12.471], [2.544, 9.824, 8.698], [3.454, 4.271, 8.187], [0.332, 7.685, 12.378], [7.463, 6.754, 8.709], [8.11, -0.238, 14.707], [8.398, 9.824, 12.02], [3.888, 0.28, 6.703], [4.923, 3.544, 6.124], [3.183, 8.611, 9.554], [9.679, 10.195, 7.979], [9.564, 7.197, 20.492], [3.094, 1.981, 22.168], [0.368, 1.973, 22.362], [4.498, 7.222, 22.658], [3.126, 0.224, 24.119], [8.378, 0.224, 24.119], [8.036, 6.051, 16.918], [1.436, 5.266, 18.435], [0.362, 5.469, 22.367], [8.372, 3.723, 24.134], [9.63, 2.462, 18.149], [1.58, 0.523, 20.261], [3.519, 1.106, 12.072], [6.941, 5.356, 18.644], [9.745, 3.72, 22.658], [3.122, 3.721, 24.128], [0.687, 0.218, 24.178], [9.202, 5.542, 13.435], [3.085, 5.467, 22.171], [6.129, 3.046, 16.765], [8.335, 5.467, 22.172], [2.932, 5.42, 20.086], [8.345, 1.983, 22.172], [0.368, 8.967, 22.359], [4.126, 0.175, 20.433], [0.574, 9.071, 19.135], [1.836, 1.972, 23.75], [8.375, 7.22, 24.123], [4.294, 1.301, 15.104], [5.933, 7.227, 24.188], [5.567, 6.823, 18.84], [10.675, 0.605, 18.644], [9.463, 0.084, 20.355], [4.16, 3.737, 20.445], [4.498, 3.724, 22.658], [7.087, 1.975, 23.755], [5.614, 8.972, 22.366], [1.51, 2.304, 18.55], [8.955, -0.055, 17.349], [3.568, 9.237, 16.091], [6.764, 10.268, 19.666], [5.814, 8.017, 14.58], [8.308, 7.654, 15.604], [0.683, 7.221, 24.183], [4.774, 9.85, 14.648], [5.938, 0.224, 24.18], [9.75, 7.218, 22.655], [5.931, 3.723, 24.187], [8.239, 9.037, 20.054], [4.504, 0.225, 22.654], [3.123, 7.22, 24.125], [7.082, 5.472, 23.758], [5.619, 1.976, 22.365], [5.195, -0.245, 18.571], [5.611, 5.475, 22.372], [2.341, 9.178, 20.288], [3.092, 8.971, 22.17], [0.327, 7.168, 18.747], [8.25, 5.665, 20.145], [6.992, 7.297, 20.292], [1.834, 8.968, 23.75], [9.486, 3.958, 20.48], [8.344, 8.971, 22.171], [2.98, 2.06, 20.034], [0.68, 3.719, 24.184], [9.755, 0.22, 22.653], [7.085, 8.972, 23.752], [3.382, 9.08, 18.543], [8.818, 4.622, 15.944], [1.831, 5.467, 23.754], [4.35, 7.019, 20.494], [2.604, 5.706, 16.652], [6.13, 8.482, 17.849], [8.664, 7.974, 18.085], [1.415, -0.104, 17.171], [4.162, 1.547, 18.221], [0.875, 5.444, 15.753], [10.11, 2.697, 14.581], [7.096, 3.188, 14.169], [7.744, 9.268, 16.622], [3.642, 6.572, 15.168], [10.356, 4.502, 14.474], [4.456, 2.449, 16.533], [1.6, 3.76, 20.449], [1.101, 3.033, 11.334], [5.999, 10.51, 13.18], [8.465, 7.494, 13.066], [3.276, 3.859, 16.307], [1.67, 7.654, 17.158], [10.722, 3.765, 19.032], [9.503, 5.494, 18.437], [5.522, 5.284, 14.137], [8.219, 2.251, 15.956], [2.648, 6.435, 12.632], [3.882, 5.833, 18.283], [1.735, 7.144, 20.197]]}, "run_times": ["melt and quench of 2 cells with the learned potential PET-MAD, 64 runs (168 atoms): 2,310 to 6,753 s each on 4 vCPUs (AMD EPYC, Intel Xeon).", "r²SCAN relaxation, 128 runs (168 atoms): 128 to 709 s each on 16 vCPUs (AMD EPYC, Intel Xeon).", "HSE06 single point, 4 runs (168 atoms): 451 to 754 s each on 16 vCPUs (AMD EPYC)."]}